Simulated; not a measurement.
{"formula": "LaNbO4", "space_group": "I4_1/a", "property": "point defect", "of": {"defect": "N on O's site"}, "method": {"name": "r²SCAN supercell at one k-point, searched from several starting structures in PBEsol, relaxed in VASP, given its energies by single points in our DFT code, corrected for its size, and set against HSE06's band edges", "program": "VASP 6.6.1 for the supercells' structures, with our DFT code for their energies, our DFT code for the band edges and the permittivity, and pydefect 0.10.1 for the correction", "known_error": "Twenty-four acceptors' levels were 0.26 eV from measured ones on average, and mostly too deep; formation energies were 0.5 eV off for Schottky and Frenkel pairs, nearly all in halides, and a like calculation of neutral oxygen vacancies was 0.8 eV off. All those tests but the oxygen vacancies' had VASP's energies for the supercells, and not our DFT code's. The cells weren't relaxed again in our DFT code, which would usually change the energies only slightly. A capture's relaxation and emission peak are more sensitive to that."}, "notes": ["Charges from +3 to −1 were calculated, in a supercell of 60 atoms whose images lie 10.3 Å apart. There, at one mean-value k-point, away from Γ, VASP relaxed 14 defect structures with PBEsol, and then, with r²SCAN, the best at each charge that the defect held. A relaxation stops, often at its first step in the second functional, once it is predicted to gain under 4 meV more in the first or 8 meV in the second, and that gain is counted. One that runs out of steps may have up to 50 meV left. The size correction (after Kumagai and Oba) uses a static permittivity of 13.6 to 18.4 by axis.", "No charge more positive than +3 was calculated, though it may reach one, so a level may be missing, and the formation energy too high. Only the nearest neighbours are listed, so longer bonds may be left out. In such a compound of Nb, HSE06's gap may be too wide as well as too narrow, and the levels' depths err with it. The edges' error also passes into the formation energies of charged states, and of those with a shallow or localised carrier.", "The remaining notes are on the crystal's structure and ground state.", "In a wide-gap oxide of Ti, V, Nb, Ta, Mo or W, the gap in r²SCAN is typically 0 to 15% below the measured edge of absorption, by our tests."], "values": {"host_band_gap_eV": 5.78, "stable_charges": null, "transition_levels": [{"charges": "+3/+2", "above_valence_band_eV": null, "below_conduction_band_eV": null}, {"charges": "+2/0", "above_valence_band_eV": null, "below_conduction_band_eV": null}, {"charges": "0/-1", "above_valence_band_eV": 2.13, "below_conduction_band_eV": 3.65}], "formation_energy_with_fermi_level_at_valence_band_top_eV": {"+3": null, "+2": null, "+1": null, "0": 2.61, "-1": 4.74}, "formation_energy_with_fermi_level_in_mid_gap_eV": 1.85, "growth_for_these_energies": {"favours_the_defect": "most", "chemical_potentials_from_elements_at_0_K_eV": {"N": -1.03, "O": -3.8}, "in_equilibrium_with": ["N₂ gas at 1000 K and 1 bar", "solid La₃NbO₇ from the Materials Project", "solid NbN from the Materials Project"]}, "unpaired_electrons": {"+3": null, "+2": null, "0": 1, "-1": 0}, "capture_of_a_carrier": {"charge_before": 0, "captures": "electron", "zero_phonon_line_eV": 3.65, "relaxation_energy_eV": 1.12, "mean_phonon_energy_meV": 57, "huang_rhys_factor": null, "classical_barrier_to_nonradiative_capture_eV": null, "emission_peak_if_radiative_eV": 2.53, "emission_width_at_300_K_eV": 0.66}}, "structure": {"origin_choice": 2, "cell": {"a": 5.406, "c": 11.625}, "sites": [["La", "4a", 0, 0.25, 0.125], ["Nb", "4b", 0, 0.25, 0.625], ["O", "16f", 0.1609, 0.0067, 0.7109]], "relaxed_in": "r²SCAN", "starting_structure": "a calculated one from the Materials Project"}, "ground_state": {"method": "r²SCAN", "program": "our DFT code", "energy_above_hull_meV_per_atom": 0, "magnetic_order": "none"}, "notes_on_the_results": {"notes": ["Aligned by the mean electrostatic potential, HSE06's valence-band top lies 0.69 eV below r²SCAN's, and its conduction-band bottom 0.45 eV above r²SCAN's, whose gap is 4.63 eV with the supercell's settings. Unless it is said below, a deep level stays put while those edges move, so its depth changes by that edge's shift.", "The formation energies and levels are from single points in our DFT code with r²SCAN, at the same k-point, on the structures that VASP relaxed: the perfect cell's and the defect's at charges of +3, +2, +1, 0 and −1. The elements' energies are our DFT code's too, as the chemical potentials are. The structures, the spins, the orbitals that decide which states count and the relaxation that follows a capture are VASP's. So are r²SCAN's own gap and band edges above, and the energy by which the perfect crystal traps a carrier, which therefore compares only roughly with the energies here.", "A charge between +2 and 0 may be stable too.", "At a charge of −1, it has 2 Nb at 1.88 to 2.50 Å and 2 La at 2.50 Å, where O had 1 Nb at 1.87 Å and 2 La at 2.51 Å. At a charge of 0, with one unpaired electron and 66% of the atoms' spin on one N, it has 1 Nb at 1.95 Å and 2 La at 2.57 Å, where O had 1 Nb at 1.87 Å and 2 La at 2.51 Å. At a charge of +2, with one unpaired electron and 84% of the atoms' spin on one N and one O, it has 1 O at 1.33 Å and 1 La at 2.54 Å, where O had 1 Nb at 1.87 Å and 2 La at 2.51 Å (of which 1 La is now 2.76 Å away and 1 Nb is now 2.09 Å away), and lies 0.4 Å off the site, and one O atom has moved 1.2 Å towards the defect's site. At a charge of +3, it has 2 O at 1.38 to 1.48 Å and 1 La at 2.52 Å, where O had 1 Nb at 1.87 Å and 2 La at 2.51 Å (of which 1 La is now 3.48 Å away and 1 Nb is now 2.09 Å away), and lies 1.0 Å off the site, and one O atom has moved 1.5 Å towards the defect's site.", "At a charge of 0 the defect can capture an electron from the conduction-band bottom, which frees 3.65 eV. The atoms then move, by 3.5 amu^½ Å in mass-weighted distance, and give 1.12 eV to phonons, so the emission peaks at 2.53 eV. Of that relaxation, 0.35 eV is the correction for the cell's size, mostly for the ions' polarisation beyond it. The motion and its forces are only those within the cell. By the forces that set off that motion, the phonons' mean energy is 57 meV. That makes the band 0.60 eV wide at half its height in the cold, and 0.66 eV at 300 K. The classical barrier to capture and the Huang–Rhys factor are too sensitive to the small forces that were left on the initial structure to be given. Any error in HSE06's gap passes into these energies. Stiff modes rule the phonons' mean energy, so a Huang–Rhys factor made from it would be a lower bound. The electron is taken from its band's edge, though by this method it first traps itself in this crystal, by 0.74 eV, which would lower the zero-phonon line by as much. In our tests in GaN, this method's emission peaks were 0.15 to 0.9 eV too low.", "N₂ and O₂ are taken as no richer than at 1000 K and 1 bar, and all else is at 0 K. With the Fermi level near enough to the valence-band top, or less than 1.04 eV below the conduction-band bottom, its energy is below zero, so it would form until it had pushed the Fermi level back.", "With two or more holes, this defect may have a lower structure than the search found, since the atoms around it can then bond or move in more ways than were tried. So the values that this is likeliest to change aren't given, and the others are for the structures that were found."]}, "run_times": {"this_property": ["Our DFT code, r²SCAN single point, 7 runs: from 7 s (12 atoms, 75 k-points) to 67 s (60 atoms, 1 k-point, spin-polarised) on 4 vCPUs, summing to 4.3 min.", "Our DFT code, HSE06 single point with band energies (12 atoms, 32 k-points, bands at 4 k-points): 38 s on 16 vCPUs (AMD EPYC).", "Our DFT code, r²SCAN single point with band energies (12 atoms, 128 k-points, bands at 4 k-points): 9 s on 4 vCPUs (AMD EPYC).", "Our DFT code, r²SCAN DFPT Γ-point phonons, permittivity and Born charges with their ground state (12 atoms, 75 k-points, further k-points of its own for the field's response): 29 s on 16 vCPUs (AMD EPYC).", "pydefect, finite-size charge corrections, 17 runs: 2 to 3 s each on 4 vCPUs (AMD EPYC), summing to 41 s.", "Its runs, timed or not, include those on the perfect crystal, and any on an element, but not those behind its hull of competing phases."]}}